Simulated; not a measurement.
{"formula": "CaRuGe2", "space_group": "P2_1/m", "property": "electric field gradients and quadrupole couplings", "method": {"name": "r²SCAN", "program": "dft", "known_error": "In our tests on 74 crystals, 83 quadrupole couplings of various elements lay typically 10% from the measured ones, and within 25% four times in five, though small ones can be far off."}, "notes": ["The gradients are for atoms at rest. Vzz is the tensor's principal value of largest size. A coupling is the size of eQVzz/h, for the isotope's tabulated quadrupole moment Q (Stone, IAEA, INDC(NDS)-0833, 2021). A site's number counts its element's sites in the structure's order."], "caution": "Some of these results are doubtful; see the notes after them.", "values": {"sites": {"Ca": {"Vzz_1e21_V_per_m2": 0.27, "asymmetry": 0.71, "Vzz_axis": "towards a neighbouring Ge", "isotope": "43Ca", "quadrupole_coupling_size_MHz": 0.27, "highest_NQR_line_MHz": 0.055}, "Ru": {"Vzz_1e21_V_per_m2": -3.26, "asymmetry": 0.73, "isotope": "101Ru", "quadrupole_coupling_size_MHz": 36.3, "highest_NQR_line_MHz": 10.0}, "Ge1": {"Vzz_1e21_V_per_m2": -7.57, "asymmetry": 0.95, "isotope": "73Ge", "quadrupole_coupling_size_MHz": 35.9, "highest_NQR_line_MHz": 5.52}, "Ge2": {"Vzz_1e21_V_per_m2": -4.76, "asymmetry": 0.49, "isotope": "73Ge", "quadrupole_coupling_size_MHz": 22.6, "highest_NQR_line_MHz": 3.69}}}, "structure": {"cell": {"a": 4.625, "b": 4.142, "c": 8.46, "beta": 102.54}, "sites": [["Ca", "2e", 0.083, 0.25, 0.2016], ["Ru", "2e", 0.3781, 0.25, 0.6146], ["Ge", "2e", 0.4645, 0.25, 0.9062], ["Ge", "2e", 0.8242, 0.25, 0.5128]], "relaxed_in": "r²SCAN", "starting_structure": "a calculated one from the Alexandria database"}, "ground_state": {"method": "r²SCAN", "program": "dft", "energy_above_hull_meV_per_atom": 30, "magnetic_order": "none"}, "notes_on_the_results": {"notes": ["At Ru, Ge1 and Ge2, a coarser mesh of k-points may change the gradient by up to a quarter, or by 0.04 × 10²¹ V/m² where it is small.", "Where the asymmetry is near 1, Vzz's sign and axis say little."]}, "run_times": {"this_property": ["r²SCAN single point with electric field gradients, 2 runs (8 atoms): 16 s (1,120 k-points) and 29 s (2,400 k-points) on 16 vCPUs (AMD EPYC)."]}}